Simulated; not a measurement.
{"formula": "CaPb2UO6", "space_group": "P2_1/c", "property": "Seebeck coefficient against doping and temperature", "of": {"carriers": "holes"}, "method": {"name": "Boltzmann equation at a constant relaxation time, on r²SCAN's bands with spin–orbit coupling", "program": "The DFT code and BoltzTraP2 26.3.1", "known_error": "In our only tests with gaps over 1 eV in r²SCAN, on three oxides and TiCoSb, whose gaps reach 2.2 eV, it fell short of all 14 measured coefficients, typically by a third. Our checks add no k-points between the lines that a note describes, so a value can occasionally be off by several times what they show, above all where many bands cross near an edge, as in a supercell."}, "notes": ["Each mass is that of one parabolic band with as many holes and the same conductivity or Seebeck coefficient.", "The values without an axis are for grains of all orientations side by side. In so low a symmetry the axes are the conductivity's principal ones, which are found anew at each doping and temperature.", "While one sign of carrier conducts, the coefficient depends on how the relaxation time changes with energy, and not on its length. The second set of values has scattering in proportion to the density of states, which in doped crystals missed measurements by more, nearly always falling short, and sometimes had the wrong sign.", "The highest power factor is sought among the dopings of 10¹⁷ to 10²¹ per cm³ that give the coefficient the carriers' own sign, and leave the Fermi level within 0.5 eV of the gap.", "Doping only moves the Fermi level in the static crystal's bands, which is crude at 10²¹ per cm³. Phonon drag and polarons are left out, and whether the crystal can be so doped or so heated isn't calculated.", "The remaining notes are on the crystal's structure and ground state.", "Where empty 5f levels set the gap, that in r²SCAN can be far narrower than a hybrid functional's, and we haven't tested it against measurement.", "With spin–orbit coupling a gap in r²SCAN is usually too narrow, so it needn't be nearer the real one than the gap without."], "caution": "Some of these results are doubtful; see the notes after them.", "values": {"net_doping_per_cm3": [1e+18, 1e+19, 1e+20, 1e+21], "seebeck_coefficient_microvolt_per_K": {"300 K": [586, 389, 204, 77], "600 K": [693, 495, 300, 127], "900 K": [743, 545, 348, 159]}, "seebeck_coefficient_with_scattering_by_density_of_states_microvolt_per_K": {"300 K": [508, 313, 134, 15], "600 K": [613, 415, 222, 61], "900 K": [674, 476, 280, 99]}, "seebeck_coefficient_by_axis_microvolt_per_K": {"best conducting": {"300 K": [585, 390, 208, 76], "600 K": [693, 495, 300, 126], "900 K": [742, 544, 347, 159]}, "second": {"300 K": [589, 391, 202, 76], "600 K": [691, 493, 299, 124], "900 K": [740, 542, 345, 153]}, "third": {"300 K": [583, 386, 202, 80], "600 K": [696, 498, 304, 135], "900 K": [750, 552, 355, 168]}}, "conductivity_over_relaxation_time_1e18_per_ohm_m_s": {"300 K": [0.021, 0.21, 2.0, 15], "600 K": [0.016, 0.16, 1.5, 12], "900 K": [0.012, 0.12, 1.2, 9.8]}, "conductivity_over_relaxation_time_by_axis_1e18_per_ohm_m_s": {"best conducting": {"300 K": [0.025, 0.25, 2.4, 18], "600 K": [0.019, 0.19, 1.9, 15], "900 K": [0.014, 0.14, 1.4, 12]}, "second": {"300 K": [0.023, 0.23, 2.2, 16], "600 K": [0.017, 0.17, 1.7, 13], "900 K": [0.013, 0.13, 1.3, 10]}, "third": {"300 K": [0.015, 0.15, 1.4, 10], "600 K": [0.011, 0.11, 1.1, 8.9], "900 K": [0.0086, 0.086, 0.85, 7.3]}}, "undoped_seebeck_coefficient_microvolt_per_K": {"900 K": 958}, "undoped_seebeck_coefficient_with_scattering_by_density_of_states_microvolt_per_K": {"900 K": 954}, "undoped_seebeck_coefficient_by_axis_microvolt_per_K": {"best conducting": {"900 K": 995}, "second": {"900 K": 951}, "third": {"900 K": 908}}, "undoped_conductivity_over_relaxation_time_1e18_per_ohm_m_s": {"900 K": 0.00042}, "undoped_conductivity_over_relaxation_time_by_axis_1e18_per_ohm_m_s": {"best conducting": {"900 K": 0.00049}, "second": {"900 K": 0.00046}, "third": {"900 K": 0.00031}}, "undoped_carriers_of_each_sign_per_cm3": {"900 K": 3.4e+16}, "fermi_level_below_the_valence_band_top_eV": {"300 K": [-0.11, -0.05, 0.02, 0.14], "600 K": [-0.29, -0.17, -0.04, 0.11], "900 K": [-0.49, -0.32, -0.13, 0.07]}, "conductivity_mass_in_electron_masses": {"300 K": [1.3, 1.3, 1.4, 1.9], "600 K": [1.8, 1.8, 1.8, 2.3], "900 K": [2.4, 2.4, 2.4, 2.9]}, "seebeck_mass_in_electron_masses": {"300 K": [2.0, 2.1, 2.1, 2.7], "600 K": [2.3, 2.3, 2.4, 2.4], "900 K": [2.3, 2.3, 2.3, 2.2]}, "highest_power_factor_over_relaxation_time_1e10_W_per_m_K2_s": {"300 K": 9.9, "600 K": 21, "900 K": 26}, "doping_at_that_power_factor_per_cm3": {"300 K": 4e+20, "600 K": 6e+20, "900 K": 7e+20}, "seebeck_coefficient_at_that_power_factor_microvolt_per_K": {"300 K": 118, "600 K": 164, "900 K": 184}, "gap_of_these_bands_eV": 1.69}, "structure": {"cell": {"a": 5.872, "b": 6.17, "c": 10.459, "beta": 123.87}, "sites": [["Ca", "2a", 0, 0, 0], ["Pb", "4e", 0.2437, 0.0493, 0.731], ["U", "2d", 0.5, 0, 0.5], ["O", "4e", 0.1674, 0.1692, 0.4771], ["O", "4e", 0.279, 0.727, 0.4518], ["O", "4e", 0.355, 0.0441, 0.2601]], "relaxed_in": "r²SCAN", "starting_structure": "a calculated one from the Materials Project"}, "ground_state": {"method": "r²SCAN", "program": "dft", "energy_above_hull_meV_per_atom": 61, "magnetic_order": "none"}, "notes_on_the_results": {"notes": ["Those differ slightly, which adds to the error of any difference between the runs, and can by itself fail a check.", "The bands have a gap of 1.69 eV, against a gap of 1.91 eV without spin–orbit coupling. r²SCAN puts empty f bands too low and filled ones too high, so these results would be unreliable if the narrow f bands of U lay near a band edge, which this calculation doesn't tell.", "Within 0.3 eV of their top, the valence bands have maxima at the zone-boundary point k = (0.5, 0.5, −0.5) (one valley), at Γ (one valley, 0.01 eV lower) and at the zone-boundary point k = (0.5, 0.5, −0.5) (one valley, 0.12 eV lower). Here k is in the reciprocal axes of the conventional cell. Valleys with a barrier of under 15 meV between them count as one. Where two bands cross, the interpolation can make the crossing look like a valley.", "The sums count the calculated bands' states within 1.2 eV of the band edges, with BoltzTraP2's limit on the Fermi function's argument (fd._FD_XMAX) set to 60. For the second set, our script finds the mean squared velocity at each energy in bins of 0.005 meV, on up to eight randomly shifted k-meshes.", "BoltzTraP2 interpolated the bands from 436 k-points that symmetry leaves distinct, and misses further points near the edges by about 1 meV. The crystal's lattice planes lie up to 8.7 Å apart, so each k-point near a band edge was put on a line of 12 across the zone, at right angles to those planes. As a check, the sums were repeated with lines of half as many, and with a Fourier series that is smoother from one line to the next, each time with other random shifts. That changes the given tables of Seebeck coefficients and conductivities by 1% or less, with a coefficient's size taken as at least 86 μV/K and at most 500.", "The undoped values hang on the gap, and the coefficient above all on the assumption that electrons and holes have the same relaxation time. At 900 K they hold only for a perfect crystal, since a real one's defects can outnumber so few carriers. At 300 and 600 K so few carriers cross the gap that they aren't given."]}, "run_times": {"this_property": ["r²SCAN+SOC single point with band energies, 3 runs (20 atoms, 36 k-points): from 19 s (bands at 5 k-points) to 57 s (bands at 44 k-points) on 16 vCPUs, summing to 2.0 min.", "r²SCAN+SOC single point with band energies, 2 runs (20 atoms, 36 k-points, bands at 164 k-points): 13 to 15 min each on 16 vCPUs (Intel Xeon).", "BoltzTraP2, band interpolation and Boltzmann transport, 3 runs (20 atoms, 16 bands): from 13 s to 16 s (both of those: 436 irreducible k-points) on 4 vCPUs (AMD EPYC), summing to 44 s.", "BoltzTraP2, band interpolation and search for valleys (20 atoms, 16 bands, 114 irreducible k-points): 3 s on 4 vCPUs (AMD EPYC).", "Together these used 8.1 vCPU-hours."]}}